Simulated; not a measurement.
{"formula": "Hf6SnSb2", "space_group": "P-62m", "property": "Mössbauer parameters", "of": {"nucleus": "119Sn"}, "method": {"name": "r²SCAN", "program": "dft", "known_error": "In our tests its isomer shifts missed 27 measured ones by 0.12 mm/s on average, and its splittings were typically a quarter off, and too large for tin(II)."}, "notes": ["The parameters are for atoms at rest. Velocities are for the γ ray of 23.87 keV. The splitting has the sign of eQVzz, for the excited level's tabulated quadrupole moment Q of −132 mb (Stone, IAEA, INDC(NDS)-0833, 2021).", "The isomer shift is against CaSnO₃ or SnO₂, from the density at the nucleus by a straight line that is fitted to the measured shifts of 27 sites. How well it ranks similar crystals hasn't been tested.", "Spin–orbit coupling is left out, which can move the gradients at and beside Hf, Sn and Sb. In our tests it moved some heavy elements' by next to nothing, and Bi's in Bi₂Se₃ by over half."], "values": {"sites": {"Sn": {"isomer_shift_mm_per_s": 1.66, "quadrupole_splitting_mm_per_s": 1.04, "Vzz_1e21_V_per_m2": -12.6, "asymmetry": 0, "Vzz_axis": "along c"}}}, "structure": {"cell": {"a": 7.564, "c": 3.993}, "sites": [["Hf", "3f", 0.4063, 0, 0], ["Hf", "3g", 0.7446, 0, 0.5], ["Sn", "1a", 0, 0, 0], ["Sb", "2d", "1/3", "2/3", 0.5]], "relaxed_in": "r²SCAN", "starting_structure": "a calculated one from the Alexandria database"}, "ground_state": {"method": "r²SCAN", "program": "dft", "energy_above_hull_meV_per_atom": 42, "magnetic_order": "none"}, "notes_on_the_results": {"notes": ["By Löwdin's projections, Sn's valence shell holds 1.22 s and 3.17 p electrons, of which the p orbital along the axis of Vzz holds 1.06 electrons, and the two across it 1.06 each on average. These counts move charge from anions to cations, so they compare only between sites with like neighbours, and to about 0.03 electron. In our tests an imbalance of under 0.2 electron followed the gradient poorly. In a few test crystals an s electron was worth about +3.6 mm/s of shift, and a p electron −0.4."]}, "run_times": {"this_property": ["r²SCAN single point with electric field gradients (9 atoms, 2,541 k-points): 25 s on 16 vCPUs (AMD EPYC).", "r²SCAN single point with electric field gradients (9 atoms, 1,296 k-points): 75 s on 4 vCPUs (Intel Xeon).", "r²SCAN single point (9 atoms, 637 k-points): 77 s on 4 vCPUs (Intel Xeon).", "Together these used 17 vCPU-minutes."]}}